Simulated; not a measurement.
{"material": "amorphous Ge₁₂As₅Se₈₃", "family": "selector and phase-change alloys", "design": {"base": "Se", "second": "Ge", "second_percent": 12, "third": "As", "third_percent": 5, "fourth": null, "fourth_percent": 0}, "nominal_atomic_percent": {"As": 5.0, "Ge": 12.0, "Se": 83.0}, "method": "A learned potential (a NEP) cooled 6 melts of about 100 atoms (starting temperature 1200 K) at 0.7 K/ps, under 0.3 GPa, and another, PET-MAD, annealed them. r²SCAN+rVV10 then relaxed each glass's atoms and volume at 0 K. The melts were cooled under a load, which was chosen to bring six trial glasses near their measured densities. So fast a quench leaves more disorder than a real glass has, and the composition may really crystallise or unmix. VASP then calculated the cells in r²SCAN+rVV10 at one k-point, without spin. A cell counts as relaxed if no force is over 0.15 eV/Å. A learned potential proposes how the ions follow a strain or a field, and directions in which it slides are pinned. That can leave one cell's modulus a fifth too high. The moduli are Voigt's averages, an upper bound. Neighbours are counted within 0.4 Å of the sum of their covalent radii but not across four-membered rings, and their means are over the atoms. The mean bond length averages each kind of bond's median. The formation energy is from the elements' crystals and molecules, whose runs had their own cutoff and k-meshes, with no correction. The electrons' responses are plain r²SCAN's. The spectrum is of independent electrons on a finer mesh, with the empty bands raised by HSE06's shift. Tauc's line is fitted where α is 100,000 to 400,000 per cm. The index is at 1550 nm, from that spectrum alone. The index leaves out the defects' absorption, below the Tauc gap or under 0.25 eV in r²SCAN. A nearly gapless cell's index can be a fifth from the others'.", "check_against_measurements": {"summary": "Against measurements on chalcogenide films and glasses, this method's mean error, and its root-mean-square error in a change, were: density 3% low and 4% (32 cases, and 1 with no value); Young's modulus 14% low and 20% (32 cases); index 7% high and 11% (18 cases); dielectric constant κ 4% high and 24% (8 cases, and 2 with no value); Tauc gap 22% low and 29% (27 cases). Over amorphous materials of all sorts, they were 1% high and 2% for 50 bond lengths, and 1% high and 13% for 53 coordination numbers. Between like materials the Tauc gap did no better than predicting no change. There were too few cases to judge dielectric constant κ. No formation energy or thermal conductivity was compared.", "properties": {"density": {"bar": "met", "least_change_taken_as_resolved": "10%"}, "Young's modulus": {"bar": "missed, with an error in a change of 20%, against a bar of 13% and 44% for predicting no change", "least_change_taken_as_resolved": "22%"}, "refractive index": {"bar": "missed, with an error in a change of 11%, against a bar of 3.5% and 22% for predicting no change", "least_change_taken_as_resolved": "13%"}, "mean bond length": {"bar": "missed, with an error in a change of 2.7% among films, against a bar of 2% and 22% for predicting no change", "least_change_taken_as_resolved": "4%"}, "mean coordination number": {"bar": "missed, with an error in a change of 13% (15% among films), against a bar of 10% and 69% for predicting no change", "least_change_taken_as_resolved": "17%"}}, "failed": {"Tauc gap, between like materials": "an error in a change of 29%, against a bar of 9% and 24% for predicting no change"}}, "remarks": ["Tauc's line is fitted to the cells' mean r²SCAN spectrum of independent electrons, raised by that much, where α is 100,000 to 400,000 cm⁻¹."], "density_g_per_cm3": {"mean": 4.273, "standard_error": 0.017, "cells": 6}, "youngs_modulus_gpa": {"mean": 14.641, "standard_error": 0.507, "cells": 6}, "refractive_index": {"mean": 2.607, "standard_error": 0.028, "cells": 4}, "static_dielectric_constant": {"mean": 8.265, "standard_error": 0.221, "cells": 4}, "tauc_gap_ev": {"mean": 1.595, "standard_error": 0.053, "cells": 4}, "mean_coordination": {"mean": 2.29, "standard_error": 0.002, "cells": 6}, "mean_bond_length_angstrom": {"mean": 2.379, "standard_error": 0.002, "cells": 6}, "formation_energy_ev_per_atom": {"mean": -0.036, "standard_error": 0.004, "cells": 6}, "reuss_lower_bound_on_youngs_modulus_gpa": 13.126, "neighbours": {"As": {"Ge": {"number": 0.033, "median_distance_angstrom": 2.735}, "Se": {"number": 3.0, "median_distance_angstrom": 2.425}}, "Ge": {"Se": {"number": 3.986, "median_distance_angstrom": 2.387}}, "Se": {"As": {"number": 0.181, "median_distance_angstrom": 2.425}, "Ge": {"number": 0.577, "median_distance_angstrom": 2.387}, "Se": {"number": 1.239, "median_distance_angstrom": 2.357}}}, "spectrum": {"note": "Near and below the gap it includes the defect states that so fast a quench leaves.", "photon_energy_ev": [0.6, 1.1, 1.6, 2.1, 2.6, 3.1, 3.6, 4.1, 4.6], "epsilon_2": [0.0, 0.006, 0.367, 1.366, 4.034, 6.332, 7.38, 7.337, 6.701]}, "notes_on_the_results": {"remarks": ["HSE06's highest filled and lowest empty levels at Γ, which may be a defect's, lie 1.16, 1.92, 1.32, 2.07 eV apart in the cells. It puts the six levels on each side of the gap 0.60 eV further apart, on average, than r²SCAN does.", "The cells' own indices are 2.637, 2.595, 2.660, 2.533, and those cells' mean density is 4.267 g/cm³."]}, "run_times": ["melt and quench on a learned NEP in LAMMPS, and an anneal on PET-MAD-S 1.6, 6 runs (97 to 102 atoms): 839 to 1,099 s each on 4 vCPUs (AMD EPYC).", "r²SCAN+rVV10 relaxation in VASP, 6 runs (97 to 102 atoms): 472 to 1,533 s each on 16 vCPUs (AMD EPYC, Intel Xeon).", "r²SCAN response to a field in VASP, 4 runs (97 to 102 atoms): 1,685 to 1,983 s each on 16 vCPUs (AMD EPYC).", "r²SCAN+rVV10 force constants in VASP, 4 runs (97 to 102 atoms): 505 to 876 s each on 16 vCPUs (AMD EPYC, Intel Xeon).", "r²SCAN+rVV10 elastic constants in VASP, 6 runs (97 to 102 atoms): 656 to 1,547 s each on 16 vCPUs (AMD EPYC, Intel Xeon).", "HSE06 levels in VASP, 4 runs (97 to 102 atoms): 211 to 247 s each on 16 vCPUs (AMD EPYC, Intel Xeon).", "r²SCAN optical spectrum in VASP, 4 runs (97 to 102 atoms): 458 to 760 s each on 16 vCPUs (AMD EPYC)."]}